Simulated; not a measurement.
{"formula": "RbNaIn2I8", "space_group": "P-3", "property": "orbital make-up of the electronic states", "method": {"name": "r²SCAN+rVV10, with Löwdin's projections of the states", "program": "our DFT code", "known_error": "In our tests on 61 crystals, our DFT code and VASP agreed within 0.05 eV on a centre and 1 point on a share nine times in ten, but another choice of orbitals often changes a share by 10 to 60% of itself, and typically moves a centre by 0.1 eV, or by 0.3 for an early metal's d and 0.7 for a metal's p."}, "notes": ["Our DFT code projects the states on free atoms' orbitals, made orthogonal by Löwdin's method, and our own script averages over energy, so counts and shares are approximate.", "A shell's centre is the mean energy of the middle 80% of its filled states, over all its element's atoms, and its marks are the means around their 10% and 90% points. Its count includes its share of the bonds, so a formally empty shell has one too.", "Energies are from the valence-band top, and states are counted down to −17 eV. A shell may have gaps between its marks, so its centre is a mean and needn't be a level. Weight in a distant band can pull a mark far out, and the centre too.", "The shares of the highest filled and the lowest empty state are means over any states that are degenerate with them. Those within 0.3 eV can differ, since a flatter band nearby can outweigh that state.", "The rest of the states lies in shells that aren't named, such as most elements' outer s, or in no orbital, as between the atoms. Most metals' empty p shells aren't projected on, so their neighbours' counts and shares take in part of that weight.", "These states are calculated without spin–orbit coupling, which would split I 5p, In 5p and Rb 4p.", "The remaining notes are on the crystal's structure and ground state.", "The gap of a halide in r²SCAN+rVV10 is typically 25 to 35% too narrow, by our tests.", "With spin–orbit coupling a gap in r²SCAN+rVV10 is usually too narrow, so it needn't be nearer the real one than the gap without."], "structure": {"cell": {"a": 7.467, "c": 10.73}, "sites": [["Rb", "1a", 0, 0, 0], ["Na", "1b", 0, 0, 0.5], ["In", "2d", "1/3", "2/3", 0.2487], ["I", "2d", "1/3", "2/3", -0.0052], ["I", "6g", 0.0224, 0.3437, 0.6774]], "relaxed_in": "r²SCAN+rVV10", "starting_structure": "a calculated one from the Alexandria database"}, "values": {"filled_shells": {"Rb 4p": {"electrons_per_atom": 6.0, "centre_eV": -10.31, "lower_mark_eV": -10.3, "upper_mark_eV": -10.3}, "In 5s": {"electrons_per_atom": 1.0, "centre_eV": -5.6, "lower_mark_eV": -11.9, "upper_mark_eV": -4.5}, "In 5p": {"electrons_per_atom": 1.6, "centre_eV": null, "lower_mark_eV": null, "upper_mark_eV": -1.3}, "I 5p": {"electrons_per_atom": 5.3, "centre_eV": -1.16, "lower_mark_eV": -2.9, "upper_mark_eV": -0.2}}, "shares_within_0.3_eV_of_the_valence_band_top_percent": {"I 5p": 99, "the rest": 1}, "shares_within_0.3_eV_of_the_conduction_band_bottom_percent": {"I 5p": 47, "In 5s": 42, "In 5p": 1, "the rest": 9}, "shares_of_the_highest_filled_state_percent": {"I 5p": 99, "the rest": 1}, "shares_of_the_lowest_empty_state_percent": {"In 5s": 38, "I 5p": 37, "the rest": 25}}, "ground_state": {"method": "r²SCAN+rVV10", "program": "our DFT code", "energy_above_hull_meV_per_atom": 15, "magnetic_order": "none"}, "notes_on_the_results": {"notes": ["Part of In 5p lies far down, among the s bands, which pull its lower mark down to −11.4 eV, and can pull its centre too, which comes out at −4.57 eV, so neither is given as a value.", "The highest energy at which Rb 4p holds most of the states is −10.24 eV, and the next band begins 5.50 eV above that."]}, "run_times": {"this_property": ["Our DFT code, r²SCAN+rVV10 single point with density of states (12 atoms, 48 k-points, 486-point k-mesh for the density of states): 32 s on 16 vCPUs (Intel Xeon)."]}}